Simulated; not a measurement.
{"formula": "Ba3WN4", "space_group": "Pbca", "property": "electric field gradients and quadrupole couplings", "method": {"name": "r²SCAN", "program": "dft", "known_error": "In our tests on 74 crystals, 83 quadrupole couplings of various elements lay typically 10% from the measured ones, and within 25% four times in five, though small ones can be far off."}, "notes": ["The gradients are for atoms at rest. Vzz is the tensor's principal value of largest size. A coupling is the size of eQVzz/h, for the isotope's tabulated quadrupole moment Q (Stone, IAEA, INDC(NDS)-0833, 2021). A site's number counts its element's sites in the structure's order.", "Spin–orbit coupling is left out, which can move the gradients at and beside W. In our tests it moved some heavy elements' by next to nothing, and Bi's in Bi₂Se₃ by over half.", "We haven't compared a gradient at W with measurement, so the known error doesn't cover it.", "The remaining notes are on the crystal's structure and ground state.", "The gap in r²SCAN is typically 20 to 30% too narrow, by our tests."], "values": {"sites": {"Ba1": {"Vzz_1e21_V_per_m2": 10.6, "asymmetry": 0.57, "isotope": "137Ba", "quadrupole_coupling_size_MHz": 60.5, "highest_NQR_line_MHz": 31.8}, "Ba2": {"Vzz_1e21_V_per_m2": -12.8, "asymmetry": 0.63, "isotope": "137Ba", "quadrupole_coupling_size_MHz": 72.9, "highest_NQR_line_MHz": 38.8}, "Ba3": {"Vzz_1e21_V_per_m2": 9.72, "asymmetry": 0.19, "isotope": "137Ba", "quadrupole_coupling_size_MHz": 55.4, "highest_NQR_line_MHz": 27.9}, "W": {"Vzz_1e21_V_per_m2": -8.64, "asymmetry": 0.65}, "N1": {"Vzz_1e21_V_per_m2": 1.66, "asymmetry": 0.56, "Vzz_axis": "at 86° to its shortest bond (to W)", "isotope": "14N", "quadrupole_coupling_size_MHz": 0.821, "highest_NQR_line_MHz": 0.73}, "N2": {"Vzz_1e21_V_per_m2": -2.43, "asymmetry": 0.63, "Vzz_axis": "towards a neighbouring W", "isotope": "14N", "quadrupole_coupling_size_MHz": 1.2, "highest_NQR_line_MHz": 1.09}, "N3": {"Vzz_1e21_V_per_m2": -2.49, "asymmetry": 0.59, "Vzz_axis": "towards a neighbouring W", "isotope": "14N", "quadrupole_coupling_size_MHz": 1.23, "highest_NQR_line_MHz": 1.11}, "N4": {"Vzz_1e21_V_per_m2": -2.49, "asymmetry": 0.54, "Vzz_axis": "towards a neighbouring W", "isotope": "14N", "quadrupole_coupling_size_MHz": 1.23, "highest_NQR_line_MHz": 1.09}}}, "structure": {"cell": {"a": 10.433, "b": 12.2, "c": 10.902}, "sites": [["Ba", "8c", 0.0319, 0.1051, 0.1249], ["Ba", "8c", 0.1251, 0.6432, 0.0294], ["Ba", "8c", 0.1994, 0.1196, 0.7216], ["W", "8c", 0.1982, 0.1142, 0.4038], ["N", "8c", 0.0731, 0.0161, 0.3472], ["N", "8c", 0.1207, 0.2192, 0.5034], ["N", "8c", 0.1894, 0.5368, 0.506], ["N", "8c", 0.2111, 0.6779, 0.2727]], "relaxed_in": "r²SCAN", "starting_structure": "a calculated one from the Materials Project"}, "ground_state": {"method": "r²SCAN", "program": "dft", "energy_above_hull_meV_per_atom": 0, "magnetic_order": "none"}, "notes_on_the_results": {"notes": ["By Löwdin's projections, N2's p orbital along the axis of Vzz holds 1.39 electrons, and the two across it 1.38 each on average; N3's p orbital along the axis of Vzz holds 1.40 electrons, and the two across it 1.38 each on average; N4's p orbital along the axis of Vzz holds 1.41 electrons, and the two across it 1.38 each on average. These counts move charge from anions to cations, so they compare only between sites with like neighbours, and to about 0.03 electron. In our tests an imbalance of under 0.2 electron followed the gradient poorly."]}, "run_times": {"this_property": ["r²SCAN single point with electric field gradients (64 atoms, 36 k-points): 39 s on 16 vCPUs (AMD EPYC).", "r²SCAN single point (64 atoms, 36 k-points): 81 s on 16 vCPUs (AMD EPYC).", "Together these used 32 vCPU-minutes."]}}